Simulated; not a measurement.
{"formula": "HgZnSe2", "space_group": "Pna2_1", "property": "point defect", "of": {"defect": "Se on Zn's site"}, "method": {"name": "DD-RSH-CAM supercell at one k-point, with the atoms held where r²SCAN+rVV10 left them after a search in PBEsol, and corrected for its size", "program": "VASP 6.6.1, with our DFT code for the band gap and the permittivities, and pydefect 0.10.1 for the correction", "known_error": "This sort of defect wasn't checked systematically, but donors' levels deeper than 0.1 eV were 0.4 eV from measured ones on average, and anion vacancies' 0.2 eV."}, "notes": ["Charges from +4 to −2 were calculated, in a supercell of 48 atoms whose images lie 9.9 Å apart. There, at one mean-value k-point, away from Γ, VASP relaxed 29 defect structures with PBEsol, and then, with r²SCAN+rVV10, the best at each charge that the defect held. A relaxation stops, often at its first step in the second functional, once it is predicted to gain under 4 meV more in the first or 8 meV in the second, and that gain is counted. One that runs out of steps may have up to 50 meV left. The size correction (after Kumagai and Oba) uses a static permittivity of 13.9 to 15.2 by axis.", "Only the nearest neighbours are listed, so longer bonds may be left out.", "The remaining notes are on the crystal's structure and ground state.", "Without spin–orbit coupling, a narrow gap in r²SCAN+rVV10 of a compound of Sb, Te, Hg or Tl can be too wide as well as too narrow."], "caution": "Some of these results are doubtful; see the notes after them.", "values": {"host_band_gap_eV": 1.46, "stable_charges": [2, 1, 0], "transition_levels": [{"charges": "+2/+1", "above_valence_band_eV": 0.46, "below_conduction_band_eV": 1.0}, {"charges": "+1/0", "above_valence_band_eV": 0.52, "below_conduction_band_eV": 0.94}]}, "structure": {"cell": {"a": 7.162, "b": 8.323, "c": 6.83}, "sites": [["Hg", "4a", 0.0875, 0.1241, 0], ["Zn", "4a", 0.0788, 0.6255, 0.0027], ["Se", "4a", 0.0678, 0.6113, 0.6452], ["Se", "4a", 0.0963, 0.1387, 0.6113]], "relaxed_in": "r²SCAN+rVV10", "starting_structure": "a calculated one from the Alexandria database"}, "ground_state": {"method": "r²SCAN+rVV10", "program": "our DFT code", "energy_above_hull_meV_per_atom": 20, "magnetic_order": "none"}, "notes_on_the_results": {"notes": ["VASP then ran DD-RSH-CAM on five of the defect's structures and on the perfect cell, with the atoms held. Those are the states that were stable in r²SCAN or might become so, and the hybrid hasn't tested any other charge. The valence-band top is the perfect cell's highest level, moved by r²SCAN's step from its k-point to the true top, and the gap of 1.5 eV is DD-RSH-CAM's by our DFT code. These values leave out spin–orbit coupling, which narrows the ground state's gap by 0.10 eV. DD-RSH-CAM's share of exact exchange falls from 100% at short range to 12% at long range, which is the inverse of the crystal's electronic permittivity, and is half way between at 0.4 Å.", "As the Fermi level rises through the gap, the defect's charge goes from +2 to +1, then 0. (+2/+1) lies 0.46 eV above the valence-band top and 1.00 eV below the conduction-band bottom. (+1/0) lies 0.52 eV above the valence-band top and 0.94 eV below the conduction-band bottom. No negative state was found to be stable in the gap (though the crossing (0/−2) lies only 0.05 eV inside the conduction band).", "Counting from the valence-band top, the study from r²SCAN+rVV10's energies, in HSE06's gap of 1.1 eV, has (+2/+1) at 0.27 eV; (+1/0) at 0.35 eV. That puts (+2/+1) 0.80 eV and (+1/0) 0.72 eV below HSE06's conduction-band bottom.", "At a charge of +2, it has 4 Se at 2.51 to 2.65 Å, where Zn had 4 Se at 2.44 Å. At a charge of +1, with one unpaired electron and 83% of the atoms' spin on two Se, it has 4 Se at 2.52 to 2.98 Å, where Zn had 4 Se at 2.44 Å, and lies 0.6 Å off the site. At a charge of 0, it has 3 Se at 2.53 to 2.59 Å, where Zn had 4 Se at 2.44 Å (of which 1 Se is now 3.33 Å away), and lies 1.0 Å off the site.", "The charge +1 is stable by only 0.03 eV, which is within this method's error, so it may not be stable at all.", "Another form of this crystal is 3 meV per atom lower, so this one may be unstable to a distortion that this supercell can't hold."]}, "run_times": {"this_property": ["Our DFT code, r²SCAN DFPT permittivity and Born charges with their ground state (16 atoms, 96 k-points, further k-points of its own for the field's response): 4.8 min on 16 vCPUs (Intel Xeon).", "Our DFT code, RPA@r²SCAN dielectric matrix at one q-point with its ground state (16 atoms, 2 k-points, 1,698 empty bands, 150 eV screening cutoff): 67 s on 16 vCPUs (AMD EPYC).", "Our DFT code, DD-RSH-CAM single point (16 atoms, 54 k-points): 3.2 min on 32 vCPUs (AMD EPYC).", "Our DFT code, r²SCAN single point, 2 runs (16 atoms): 31 s (36 k-points) and 46 s (96 k-points) on 4 vCPUs (AMD EPYC).", "Our DFT code, r²SCAN single point with band energies (16 atoms, 72 k-points, bands at 93 k-points): 37 s on 16 vCPUs (AMD EPYC).", "Our DFT code, r²SCAN single point with band energies, 2 runs (16 atoms, bands at 4 k-points): 30 s (54 k-points) and 61 s (72 k-points) on 4 vCPUs (AMD EPYC).", "Our DFT code, HSE06 single point (16 atoms, 54 k-points): 2.6 min on 32 vCPUs (AMD EPYC).", "Our DFT code, r²SCAN DFPT Γ-point phonons, permittivity and Born charges with their ground state (16 atoms, 96 k-points, further k-points of its own for the field's response): 5.2 min on 16 vCPUs (AMD EPYC).", "pydefect, finite-size charge corrections, 31 runs: 2 to 3 s each on 4 vCPUs, summing to 66 s.", "Its runs, timed or not, include those on the perfect crystal, and the semilocal search for the defect's structures."]}}